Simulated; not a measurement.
{"formula": "Zr(AsO4)F", "space_group": "C2/m", "property": "refractive index and optical absorption", "method": {"name": "r²SCAN by independent particles, moved to HSE06's gap, without excitons, local fields, phonons or spin–orbit coupling", "program": "dft", "known_error": "In our tests on 54 crystals with direct gaps over 1.2 eV, it missed the refractive index measured below the gap by 3% on average, while Abbe numbers were about a quarter too high, and absorption near the edge was often only half the measured."}, "notes": ["The onsets share the error of HSE06's gap. In our tests on 19 crystals other than halides to which it gave over 6 eV, HSE06 missed the measured gap, mostly an edge of absorption, by 0.65 eV on average, and was usually too narrow.", "Coordinates of k are in the reciprocal axes of the conventional cell.", "The remaining notes are on the crystal's structure and ground state.", "The gap in r²SCAN is typically 20 to 30% too narrow, by our tests."], "values": {"refractive_index_at_long_wavelengths": 1.8, "electronic_permittivity": 3.25, "refractive_index_at_589_nm": 1.83, "refractive_index_at_589_nm_by_polarisation": {"along b": 1.79, "at 14° from a": 1.83, "at 31° from c": 1.86}, "birefringence_at_long_wavelengths": 0.062, "birefringence_at_589_nm": 0.065, "abbe_number": 47, "onset_of_direct_absorption_at_1_per_μm_eV": 6.61, "onset_above_band_gap_eV": 0.11, "onset_of_direct_absorption_at_10_per_μm_eV": 6.86, "direct_absorption_at_589_nm_per_μm": 0, "efficiency_of_an_ideal_solar_cell_0.5_μm_thick_by_direct_absorption_percent": 0.0}, "structure": {"cell": {"a": 8.833, "b": 6.705, "c": 6.443, "beta": 107.53}, "sites": [["Zr", "4i", 0.2155, 0, 0.1188], ["As", "4i", 0.3501, 0, 0.7072], ["O", "4i", 0.231, 0, 0.4547], ["O", "4i", 0.4574, 0, 0.2646], ["O", "8j", 0.1956, 0.3145, 0.1406], ["F", "4i", 0.0247, 0, 0.8334]], "relaxed_in": "r²SCAN", "starting_structure": "a calculated one from the Alexandria database"}, "ground_state": {"method": "r²SCAN", "program": "dft", "energy_above_hull_meV_per_atom": 0, "magnetic_order": "none"}, "notes_on_the_results": {"notes": ["Every transition is moved up by 1.30 eV, which makes the least direct gap 6.53 eV, as in HSE06. The band gap in HSE06 is 6.50 eV, and without phonons nothing is absorbed between the two.", "The transition across r²SCAN's least direct gap, at the zone-boundary point k = (1, 0, 0), is weak: its Kane energy 2|p|²/m is 0.24 eV, as a mean over polarisations. The first transition at that point whose mean Kane energy is 1 eV or more lies 0.89 eV higher.", "Some polarisation reaches 1 per μm at 6.58 eV, and at 6.67 eV all of them do, a spread of 0.08 eV. The first polarisation lies perpendicular to the bc plane and the last nearly perpendicular to the ab plane, 79° apart.", "Up to 14 eV, the mean ε₂, smoothed, has peaks of 4.6 at 8.4 eV and 3.5 at 12.0 eV."]}, "run_times": {"this_property": ["HSE06 single point with band energies (14 atoms, 30 k-points, bands at 8 k-points): 17 s on 16 vCPUs (AMD EPYC).", "r²SCAN single point with independent-particle optics, 2 runs (14 atoms, 100 k-points): 12 s (1 k-point for the optics, 37 empty bands) and 2.7 min (51 empty bands) on 4 vCPUs (AMD EPYC).", "Together these used 16 vCPU-minutes."]}}